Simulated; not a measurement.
{"formula": "SrTiF6", "space_group": "R-3m", "property": "band gap", "method": {"name": "HSE06, without phonons or spin–orbit coupling, but for the values that name the coupling", "program": "dft", "known_error": "We have no test on such crystals, and in our tests on other compounds of early transition metals HSE06 was usually wider than the measured gap, mostly an edge of absorption, by 0.4 to 1.0 eV."}, "notes": ["Coordinates of k are in the reciprocal axes of the conventional cell."], "values": {"band_gap_eV": 6.58, "gap_type": "indirect", "valence_top_at": "Γ", "conduction_bottom_at": "zone-boundary point k = (0.5, 0.5, 0)", "least_direct_gap_eV": 6.71, "least_direct_gap_at": "Γ", "band_gap_with_spin_orbit_eV": 6.58}, "structure": {"cell": {"a": 7.158, "c": 6.984}, "sites": [["Sr", "3a", 0, 0, 0], ["Ti", "3b", 0, 0, 0.5], ["F", "18h", 0.1197, 0.8803, 0.6623]], "relaxed_in": "r²SCAN", "starting_structure": "a calculated one from the Alexandria database"}, "ground_state": {"method": "r²SCAN", "program": "dft", "energy_above_hull_meV_per_atom": 0, "band_gap_eV": 4.91, "magnetic_order": "none"}, "notes_on_the_results": {"notes": ["Spin–orbit coupling doesn't change the gap in r²SCAN on this structure, and so is taken not to change HSE06's."]}, "run_times": {"this_property": ["HSE06 single point with band energies (8 atoms, 54 k-points, bands at 2 k-points): 7 s on 16 vCPUs (AMD EPYC).", "r²SCAN+SOC single point with band energies (8 atoms, 100 k-points, with a search for the band edges over many further k-points): 7 s on 16 vCPUs (AMD EPYC).", "Together these used 3.7 vCPU-minutes.", "Of these, the runs added for a study of the band edges with spin–orbit coupling (methods run: r²SCAN+SOC) used 1.9 vCPU-minutes.", "A calculation may also rest on runs that weren't added for it."]}}